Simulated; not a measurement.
{"formula": "Nb10Sn3Ge3", "space_group": "Fmm2", "property": "plasma frequency and Fermi velocity", "method": {"name": "r²SCAN", "program": "The DFT code and BoltzTraP2 26.3.1", "known_error": "In our tests on 28 metals, its plasma frequencies missed the measured ones by 13% in the median and were mostly too high, most of all in the magnets Fe and FeSn, at 1.7 and 2.6 times the measured."}, "notes": ["BoltzTraP2 interpolated the bands from 832 irreducible k-points. The sums over the Fermi surface are at 300 K, without spin–orbit coupling. The plasma frequency is Drude's, unscreened. All electrons are taken to have one mean free path λ, which isn't calculated. Correlations that make electrons heavier are left out."], "values": {"plasma_frequency_eV": 2.62, "rms_fermi_velocity_1e5_m_per_s": 3.15, "resistivity_times_mean_free_path_1e-16_ohm_m2": 24.5, "lowest_plasma_frequency_eV": 2.35, "highest_plasma_frequency_eV": 3.01, "resistivity_times_mean_free_path_along_best_axis_1e-16_ohm_m2": 20.5, "resistivity_times_mean_free_path_along_worst_axis_1e-16_ohm_m2": 28.9}, "structure": {"cell": {"a": 5.177, "b": 14.948, "c": 14.825}, "sites": [["Nb", "8c", 0, 0.1031, 0], ["Nb", "8c", 0, 0.1022, 0.3596], ["Nb", "8c", 0, 0.1704, 0.7885], ["Nb", "8c", 0, 0.1767, 0.5749], ["Nb", "8d", 0.2483, 0, 0.6891], ["Sn", "4a", 0, 0, 0.5175], ["Sn", "8c", 0, 0.1692, 0.1813], ["Ge", "4a", 0, 0, 0.8511], ["Ge", "8b", 0.25, 0.25, 0.4303]], "relaxed_in": "r²SCAN", "starting_structure": "a calculated one from the Materials Project"}, "ground_state": {"method": "r²SCAN", "program": "dft", "energy_above_hull_meV_per_atom": 11, "magnetic_order": "none"}, "notes_on_the_results": {"notes": ["The plasma frequency is 3.01 eV along a, 2.45 along b and 2.35 along c, with a root mean square of 2.62. On their own k-mesh, these sums have 0.48 states per eV and atom at the Fermi level.", "The resistivity times λ is 20.5 × 10⁻¹⁶ Ω m² along a, 25.5 along b and 28.9 along c, with a harmonic mean of 24.5."]}, "run_times": {"this_property": ["r²SCAN single point with band energies, 7 runs (16 atoms, 160 k-points): from 18 s (bands at 69 k-points) to 94 s (bands at 832 k-points) on 16 vCPUs (AMD EPYC), summing to 6.8 min.", "BoltzTraP2, band interpolation and Boltzmann transport, 4 runs (16 atoms): from 3 s (8 bands, 69 irreducible k-points) to 7 s (9 bands, 832 irreducible k-points) on 4 vCPUs (AMD EPYC), summing to 18 s.", "Together these used 1.8 vCPU-hours."]}}